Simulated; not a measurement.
{"formula": "PdTe4", "space_group": "Pmna", "property": "plasma frequency and Fermi velocity", "method": {"name": "r²SCAN+rVV10", "program": "The DFT code and BoltzTraP2 26.3.1", "known_error": "In our tests on 28 metals, its plasma frequencies missed the measured ones by 13% in the median and were mostly too high, most of all in the magnets Fe and FeSn, at 1.7 and 2.6 times the measured."}, "notes": ["BoltzTraP2 interpolated the bands from 2250 irreducible k-points. The sums over the Fermi surface are at 300 K, without spin–orbit coupling. The plasma frequency is Drude's, unscreened. All electrons are taken to have one mean free path λ, which isn't calculated. Correlations that make electrons heavier are left out."], "values": {"plasma_frequency_eV": 3.0, "rms_fermi_velocity_1e5_m_per_s": 5.14, "resistivity_times_mean_free_path_1e-16_ohm_m2": 29.8, "lowest_plasma_frequency_eV": 2.36, "highest_plasma_frequency_eV": 3.4, "resistivity_times_mean_free_path_along_best_axis_1e-16_ohm_m2": 24.3, "resistivity_times_mean_free_path_along_worst_axis_1e-16_ohm_m2": 49.5}, "structure": {"cell": {"a": 7.358, "b": 7.009, "c": 5.452}, "sites": [["Pd", "2a", 0, 0, 0], ["Te", "4g", 0.25, 0.205, 0.25], ["Te", "4h", 0, 0.2923, 0.6781]], "relaxed_in": "r²SCAN+rVV10", "starting_structure": "a calculated one from the Alexandria database"}, "ground_state": {"method": "r²SCAN+rVV10", "program": "dft", "energy_above_hull_meV_per_atom": 69, "magnetic_order": "none"}, "notes_on_the_results": {"notes": ["The plasma frequency is 3.40 eV along c, 3.14 along a and 2.36 along b, with a root mean square of 3.00. On their own k-mesh, these sums have 0.37 states per eV and atom at the Fermi level.", "The resistivity times λ is 24.3 × 10⁻¹⁶ Ω m² along c, 25.3 along a and 49.5 along b, with a harmonic mean of 29.8."]}, "run_times": {"this_property": ["r²SCAN+rVV10 single point with band energies, 10 runs (10 atoms, 160 k-points): from 14 s (bands at 60 k-points) to 59 s (bands at 1,125 k-points) on 16 vCPUs (AMD EPYC), summing to 4.8 min.", "BoltzTraP2, band interpolation and Boltzmann transport, 5 runs (10 atoms): from 3 s (7 bands, 60 irreducible k-points) to 26 s (8 bands, 2,250 irreducible k-points) on 4 vCPUs, summing to 44 s.", "Together these used 79 vCPU-minutes."]}}